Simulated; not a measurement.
{"formula": "Ba4ZrO6", "space_group": "R-3c", "property": "refractive index and optical absorption", "method": {"name": "r²SCAN by independent particles, moved to HSE06's gap, without excitons, local fields, phonons or spin–orbit coupling", "program": "dft", "known_error": "In our tests on 54 crystals with direct gaps over 1.2 eV, it missed the refractive index measured below the gap by 3% on average, while Abbe numbers were about a quarter too high, and absorption near the edge was often only half the measured."}, "notes": ["The remaining notes are on the crystal's structure and ground state.", "The gap in r²SCAN is typically 20 to 30% too narrow, by our tests."], "values": {"refractive_index_at_long_wavelengths": 1.97, "electronic_permittivity": 3.88, "refractive_index_at_589_nm": 2.01, "refractive_index_at_589_nm_by_polarisation": {"across c": 2.0, "along c": 2.04}, "birefringence_at_long_wavelengths": 0.033, "birefringence_at_589_nm": 0.036, "abbe_number": 33, "onset_of_direct_absorption_at_1_per_μm_eV": 4.79, "onset_above_band_gap_eV": 0.21, "onset_of_direct_absorption_at_10_per_μm_eV": 4.92, "direct_absorption_at_589_nm_per_μm": 0, "efficiency_of_an_ideal_solar_cell_0.5_μm_thick_by_direct_absorption_percent": 0.0}, "structure": {"cell": {"a": 10.412, "c": 12.926}, "sites": [["Ba", "6a", 0, 0, 0.25], ["Ba", "18e", 0.3611, 0, 0.25], ["Zr", "6b", 0, 0, 0], ["O", "36f", 0.0234, 0.1772, 0.4036]], "relaxed_in": "r²SCAN", "starting_structure": "a calculated one from the Materials Project"}, "ground_state": {"method": "r²SCAN", "program": "dft", "energy_above_hull_meV_per_atom": 53, "magnetic_order": "none"}, "notes_on_the_results": {"notes": ["Every transition is moved up by 0.99 eV, which makes the least direct gap 4.58 eV, as in HSE06. That is also its band gap.", "The transition across r²SCAN's least direct gap, at Γ, is forbidden or nearly so: its Kane energy 2|p|²/m is under 0.01 eV. The first transition at that point whose mean Kane energy is 1 eV or more lies 1.01 eV higher.", "The polarisations' onsets lie close together: their spread, from where one reaches 1 per μm to where all do, is 0.01 eV.", "Up to 12 eV, the mean ε₂, smoothed, has a peak of 5.0 at 9.4 eV.", "The onsets share the error of HSE06's gap. In our tests on crystals other than halides to which it gave 4 to 6 eV, HSE06 missed 14 measured band gaps by 0.4 eV on average, nearly always too narrow, and 28 edges of absorption by as much, either way."]}, "run_times": {"this_property": ["HSE06 single point with band energies (22 atoms, 3×3×3 k-mesh, bands at 2 k-points): 84 s on 16 vCPUs (AMD EPYC).", "r²SCAN single point with independent-particle optics, 2 runs (22 atoms, 54 k-points): 16 s (1 k-point for the optics, 93 empty bands) and 24 min (130 empty bands) on 4 vCPUs (AMD EPYC).", "Together these used 2.0 vCPU-hours."]}}